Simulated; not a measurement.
{"formula": "Sr3Cr2O7", "space_group": "I4/mmm", "property": "magnetic ordering temperature, exchange couplings and magnons", "method": {"name": "r²SCAN linear response, with a classical Monte Carlo", "program": "The DFT code and UppASD 6.0.2", "known_error": "On insulators it came within a fifth of the measured ordering temperature for 10 of 16 in our first test, but within a quarter for only 3 of 11 in a second, where it gave 0.5 to 5 times the measured one."}, "notes": ["These values belong to the calculated collinear order, which may well not be the real one, and another order would have others.", "The spins are turned slightly, with all the electrons free to relax, and the energy is mapped on E = −Σ J e·e over pairs of unit vectors, so a positive J favours parallel spins.", "The response is on a k-mesh of 100 points, with 252 empty bands and a smearing of 0.05 eV.", "The response leaves out the U with which the crystal was relaxed.", "The Curie–Weiss temperature is much rougher than an ordering temperature, and can have the wrong sign where couplings compete.", "A coupling's neighbours are the number of such pairs that an atom of its first site has, on average.", "With the same couplings, quantum spins S would have mean-field and Curie–Weiss temperatures (S + 1)/S times as large as these classical ones.", "For Cr, Mn, Fe and Ni, r²SCAN's couplings are about 1.1 to 1.7 times too strong (judging by Alaei et al., arXiv:2504.15764). Classical spins order too low, which partly hides that in the temperature.", "An element's sites are numbered as they come in the structure.", "The remaining notes are on the crystal's structure and ground state.", "r²SCAN+U can choose the wrong magnetic order, or give one to a crystal that really has none."], "caution": "Some of these results are doubtful; see the notes after them.", "structure": {"cell": {"a": 3.854, "c": 19.803}, "sites": [["Sr", "2a", 0, 0, 0], ["Sr", "4e", 0, 0, 0.1817], ["Cr", "4e", 0, 0, 0.4041], ["O", "2b", 0, 0, 0.5], ["O", "4e", 0, 0, 0.3088], ["O", "8g", 0, 0.5, 0.0949]], "relaxed_in": "r²SCAN+U (U = 1 eV on Cr)", "starting_structure": "a calculated one, made by putting other elements into a structure from the Materials Project or the Crystallography Open Database and relaxing it with the learned potential PET-OMat"}, "values": {"neel_temperature_K": 187, "mean_field_temperature_K": 333, "curie_weiss_temperature_K": -259, "model_keeps_the_order": true, "magnon_bandwidth_meV": 104, "fastest_magnon_speed_km_per_s": 33, "mean_spins_with_what_they_induce_μB": {"Cr": 1.89}, "chief_couplings": [{"pair": "Cr–Cr", "distance_Å": 3.8, "neighbours": 1, "spins": "parallel", "J_meV": 11.6}, {"pair": "Cr–Cr", "distance_Å": 3.85, "neighbours": 4, "spins": "opposed", "J_meV": -13.2}, {"pair": "Cr–Cr", "distance_Å": 5.41, "neighbours": 4, "spins": "opposed", "J_meV": -6.0}, {"pair": "Cr–Cr", "distance_Å": 5.45, "neighbours": 2, "spins": "parallel", "J_meV": -0.5}, {"pair": "Cr–Cr", "distance_Å": 5.45, "neighbours": 2, "spins": "parallel", "J_meV": -0.1}, {"pair": "Cr–Cr", "distance_Å": 6.68, "neighbours": 4, "spins": "half opposed", "J_meV": 0.12}]}, "ground_state": {"method": "r²SCAN+U", "program": "dft", "energy_above_hull_meV_per_atom": 14, "magnetic_order": "antiferromagnetic", "kind_of_order_is_decided_in_this_method": false}, "notes_on_the_results": {"notes": ["In this calculation it is an insulator. That is judged on a k-mesh, between whose points so narrow a gap may close. The moment on O1 (0.11 μB) counts as induced, and not as a spin.", "All of one atom's couplings add up to: Cr +86.2 meV. In such a sum each counts as positive where it favours this order. The model fades them out between 7 and 14 Å, and each sum is of the faded ones, though the chief couplings are given whole. In the model, parallel spins lie 77 meV per spin above this order, with the structure held.", "In the model this order is stable against every small turn, so no spiral, canting or other order lies lower.", "In one direction its order has next to no stiffness, since its layers or chains are hardly coupled or since couplings cancel, and a lone layer or chain of such spins never quite orders. So the Monte Carlo's figure is only an estimate: the temperature at which the order spreads across the finite sample that was simulated, or across one of its layers. Whether and where the real crystal orders would depend on its anisotropy and on quantum fluctuations, which are left out.", "The magnons are from linear spin-wave theory without anisotropy. The long waves' speed in the slowest direction couldn't be settled.", "The remaining notes are on the crystal's structure and ground state.", "The magnetic order is undecided, since a last start reached a state below the one that is given, and no other orders were tried there.", "Relaxed from bonds that are long and short in turn from ion to ion, which the starting structure's symmetry forbids, the crystal reaches a state with opposed spins that lies 18.5 meV per Cr below the state that is given, with a gap of about 0.5 eV. That shifts atoms by up to 0.05 Å, and the gain includes any tilts or other moves that come with it. So it would distort, and the values are the undistorted crystal's.", "In our tests on oxides of tetravalent or pentavalent Cr, so narrow a gap in r²SCAN with a U was typically a quarter of HSE06's. So it may be several times too narrow, though the only one that we could set against measurement was too wide."]}, "run_times": {"this_property": ["r²SCAN single point (24 atoms, 75 k-points, spin-polarised, light settings): 43 s on 16 vCPUs (AMD EPYC).", "r²SCAN single point with exchange couplings (24 atoms, 100 k-points, spin-polarised): 20 min on 16 vCPUs (AMD EPYC).", "UppASD, classical Heisenberg Monte Carlo temperature scan with the model's ground state and spin waves (4 spins and 330 couplings per cell, supercells of some thousands of spins): 49 s on 16 vCPUs (AMD EPYC).", "Together these used 5.7 vCPU-hours."]}}